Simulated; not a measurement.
{"step": "SiH3Cl* → SiH2Cl* + H*", "covered_by": "iPr-dad*, 1 in the cell, or 0.6 a nm²", "abbreviations": {"iPr-dad": "1,4-diisopropyl-1,4-diazabutadiene, C8H16N2"}, "face": "CoSi(100)", "about": "Part of a network of reactions for the thermal atomic layer deposition of CoSi on itself. The slab was cut from the crystal at rev-vdW-DF2's lattice (a = 4.419 Å), and is 7.5 Å thick, with its lowest 50% of atoms held and Co and Si outermost. In rev-vdW-DF2 it had the lowest surface energy, by only 1 to 3%, of 29 endings of 6 low-index faces that aren't polar, each in its smallest cell, at chemical potentials midway between those of the film's equilibria with its two neighbouring solids. In rev-vdW-DF2's tests of this slab with Cl, CO and an adatom, a finer k-mesh than the energies' moved an energy of adsorption by up to 0.008 eV (0.5%), a wider cell (where the site was the same) by 0.005 eV (0.3%), and more held layers by 0.01 eV (0.7%), where the percentages are of those energies' mean size. The clean slab has no moment in rev-vdW-DF2, but r²SCAN+rVV10 has a magnetic state that is 20 meV an atom lower, which isn't used.", "method": "Plane-wave PAW DFT in our DFT code. rev-vdW-DF2 made the structures and vibrations, from starts that learned potentials proposed, and r²SCAN+rVV10, optB88-vdW and RPBE are single points on those structures. optB88-vdW is close kin to rev-vdW-DF2, so their agreement shows little. RPBE has no dispersion, so it binds large fragments too weakly, to the slab and to each other. A star marks what is adsorbed. Energies are electronic, with no zero-point energy unless they say so. PET-MAD ran with D3 dispersion. The slab is Co64Si64, with its lowest 64 atoms held, in a cell of 1.56 nm² by 25 Å, with a dipole correction. Its k-mesh is 2×2 shifted for structures and 2×2 shifted for energies, which are extrapolated from a Gaussian smearing of 0.2 eV. Each energy had a search for lower electronic states. rev-vdW-DF2's also tested for a magnet, and the other methods have spin only where it found one. In a bond or a structure the slab's atoms are marked (s) and the layer's (l), and z is from the slab's highest atom under the layer alone. Atoms count as bonded within 1.22 times the sum of their covalent radii plus 0.1 Å, and hollows of different stacking aren't told apart. Wavenumbers are with the slab held still, so by the reduced mass the stretch of a bond to one of its atoms is too low, by up to about half where that atom is much the lighter. The layer is held still too, so the stretch of a heavy atom's bond to one of its light atoms can be several times too low. The layer's copies are spectators, and whatever the equation names is added to them. Every structure has that same count, which stay whole on the slab but are arranged anew, and its energy is taken against the layer alone, as its own search arranged it, which needn't be the lowest way. What is added can squeeze the spectators into the rest of a small cell, which can cost more than on a wide face at this coverage. Only a metal atom that is added, bare or in a complex, may bond to spectators, and not if one of its ligands is their like. Any other bond to one counts as another species, and so as another step. Whether such a layer would form, or last at a process's temperature, isn't tested here. Each reactant and product is at its lowest found, in a cell of its own with the whole layer. But SiH3Cl* was sought by landing the free molecule, so a lower form may lie behind a barrier. A path may pass through such a form, and the values still count from the given one.", "the_layer_alone_in_rev-vdW-DF2": {"copies_by_their_bonds": {"C to 1 Co; C to 1 Co and 1 Si; N to 1 Co and 1 Si; N to 1 Si": 1}}, "search": "The learned potential PET-MAD began 18 scans and 40 guesses with the bonds half made, tried tops in 112 further arrangements of the spectators, and refined the lowest. DFT tried 2 of its lowest paths, and a lower one may exist. Moves between sites, of the spectators too, are taken to be faster than the step.", "known_errors": ["Against 15 barriers of small molecules on Ru, Rh, Ir and NiAl, derived from measurements (three are those of functionals that match molecular beams, one of them RPBE), the mean absolute error was 0.41 eV (46% of the mean size) in rev-vdW-DF2, 0.50 (55%) in r²SCAN+rVV10, 0.35 (39%) in optB88-vdW and 0.16 (18%) in RPBE. On average rev-vdW-DF2 put the 7 from the gas 0.56 eV (77%) too low, the 5 splittings on the surface 0.29 eV (31%) too low and the 3 recombinations 0.28 eV (22%) too high. In rev-vdW-DF2, 29 differences between them of over 0.2 eV (0.87 on average) were 58% off, and 86% had the right sign. So rev-vdW-DF2 missed our pass mark (0.2 eV and 25%, with differences under 50% off and 85% right in sign). RPBE met it. Trends between faces are barely tested. No measured case had a halogen, a precursor or a large ligand, or was on Mo or a silicide.", "That check is of clean faces. Among spectators only two values were checked, water's binding among O on Ru and CO's barrier to burning among O on Rh (with 0.44 of a layer, against the measured 0.5), and the mean absolute error was 0.18 eV (20% of the mean size) in rev-vdW-DF2, 0.33 (37%) in r²SCAN+rVV10, 0.18 (21%) in optB88-vdW and 0.27 (30%) in RPBE. These are too few for a pass.", "A lower arrangement may exist. A fragment that is no step's reactant has seldom had such a start.", "Of 161 random states and tops on covered faces, a search twice as long from another seed found one lower by over 0.1 eV for 29 (18%), by 1.12 eV at most, and only a higher one for 25. It found one for 1 of the 2 that had none.", "In 14 random cases with no spin in the narrower cells, VASP's r²SCAN+rVV10 gave the saddles' heights over their two ends within 0.008 eV of this program's on average (1.0% of their mean size), and 0.04 eV at worst."], "outcome": "The top is a saddle that was converged on DFT's forces, with a negative curvature along its mode. DFT relaxations from its two sides gave the structures before and after it. Those could stop at 0.05 eV/Å, so either may be a shelf and no true minimum.", "top_above_the_reactants_eV": {"covered": {"rev-vdW-DF2": 0.33, "r²SCAN+rVV10": 0.36, "optB88-vdW": 0.37, "RPBE": 0.34, "range": "0.04 eV, 11% of their mean size (0.04 eV without RPBE)"}}, "top_above_the_free_molecule_eV": {"covered": {"rev-vdW-DF2": -1.41, "r²SCAN+rVV10": -1.59, "optB88-vdW": -1.32, "RPBE": -0.42, "range": "1.17 eV, 99% of their mean size (0.27 eV without RPBE)", "signs": "agree"}, "clean": {"rev-vdW-DF2": -1.22, "r²SCAN+rVV10": -1.4, "optB88-vdW": -1.12, "RPBE": -0.39}}, "top_above_the_products_eV": {"covered": {"rev-vdW-DF2": 0.64, "r²SCAN+rVV10": 0.81, "optB88-vdW": 0.52, "RPBE": 0.4, "range": "0.41 eV, 69% of their mean size (0.29 eV without RPBE)"}, "clean": {"rev-vdW-DF2": 0.52, "r²SCAN+rVV10": 0.63, "optB88-vdW": 0.41, "RPBE": 0.43}}, "reaction_energy_eV": {"covered": {"rev-vdW-DF2": -0.3, "r²SCAN+rVV10": -0.44, "optB88-vdW": -0.15, "RPBE": -0.07, "range": "0.37 eV, 154% of their mean size (0.29 eV without RPBE)", "signs": "agree"}}, "rise_of_the_top_from_the_clean_face_eV": {"rev-vdW-DF2": -0.19, "r²SCAN+rVV10": -0.19, "optB88-vdW": -0.21, "RPBE": -0.04, "range": "0.17 eV, 108% of their mean size (0.02 eV without RPBE)", "signs": "agree"}, "entrance": "PET-MAD pressed the molecule through the layer onto the slab and lifted it off in several ways, and DFT relaxed only the highest point of the lowest one or two, with the height of its centre held and springs that keep its bonds from stretching far, which can raise it. A point whose layer then moved by over 0.8 Å is passed over, so the easiest way in may be lower. It lay 5.5 Å from the slab, and at -0.14 eV against the free molecule in rev-vdW-DF2. So no clear barrier over the gas was seen, but the potential may hide one further in. The layer moved by up to 0.7 Å in that relaxation, so a point further in may lie higher.", "rates": {"about": "By transition-state theory, at kT/h over the highest in free energy of the top and the two sides, with no tunnelling, diffusion or count of equivalent paths. Where two fragments meet, a constant is per site, and is to be multiplied by both coverages. The adsorbate's atoms vibrate harmonically on a rigid slab, with imaginary modes and those under 50 cm⁻¹ raised to that, which understates the entropy of what is loosely bound. They leave out the layer's own vibrations and the entropy of its arrangements.", "°C": [200, 300, 400], "forward": {"rev-vdW-DF2_zero_point_change_to_the_top_eV": -0.08, "rev-vdW-DF2_prefactor_over_the_top_at_300_°C_per_s": "1.5e+13", "log10_rate_constant_per_s": {"rev-vdW-DF2": [10.4, 10.9, 11.3], "r²SCAN+rVV10": [10.1, 10.7, 11.1], "optB88-vdW": [10.0, 10.7, 11.1], "RPBE": [10.3, 10.9, 11.3], "range": [0.4, 0.2, 0.2], "range_without_RPBE": [0.4, 0.2, 0.2]}}, "backward": {"rev-vdW-DF2_zero_point_change_to_the_top_eV": -0.01, "rev-vdW-DF2_prefactor_over_the_top_at_300_°C_per_s": "1.2e+13", "log10_rate_constant_per_s": {"rev-vdW-DF2": [6.4, 7.6, 8.4], "r²SCAN+rVV10": [4.5, 6.0, 7.1], "optB88-vdW": [7.6, 8.6, 9.3], "RPBE": [8.8, 9.6, 10.1], "range": [4.3, 3.6, 3.0], "range_without_RPBE": [3.1, 2.6, 2.2]}}, "from_the_gas": {"about": "Of an ideal gas that is trapped at every collision, and then either leaves or takes this step, on 15 sites a nm². It assumes a free way to where the path begins, which may be a ready hole in the layer, so the real chance may be orders of magnitude lower.", "collisions_per_site_and_s_at_10_Pa": [9900.0, 9000.0, 8300.0], "log10_chance_per_collision_if_the_way_in_is_free": {"rev-vdW-DF2": [0.0, 0.0, 0.0], "r²SCAN+rVV10": [0.0, 0.0, 0.0], "optB88-vdW": [0.0, 0.0, 0.0], "RPBE": [0.0, -0.1, -0.3], "range": [0.0, 0.1, 0.3], "range_without_RPBE": [0.0, 0.0, 0.0]}}}, "in_rev-vdW-DF2": {"apart": {"SiH3Cl*": "Si to 1 Co; H to 1 Co; Cl to 1 Co", "H*": "H to 1 Co", "SiH2Cl*": "Si to 2 Co and 3 Si; H to 1 Co; Cl to 1 Co"}, "along_the_path": {"before": {"eV_against_the_top_on_the_structures_mesh": -0.34, "parting_Si1–H4_Å": 1.86, "bonded": "Si to 1 Co; H to 1 Co; Cl to 1 Co"}, "top": {"eV_against_the_top_on_the_structures_mesh": 0.0, "parting_Si1–H4_Å": 2.66, "bonded": "Si to 1 Co; H to 1 Co; Cl to 1 Co"}, "after": {"eV_against_the_top_on_the_structures_mesh": 0.0, "parting_Si1–H4_Å": 2.8, "bonded": "Si to 1 Co; H to 2 Co; Cl to 1 Co"}}, "at_the_top": {"bonds_to_the_slab_Å": {"Si1–Co(s)": [2.24], "H4–Co(s)": [1.58], "Cl5–Co(s)": [2.42]}, "own_bonds_Å": {"Si1–H2": 1.51, "Si1–H3": 1.51, "Si1–Cl5": 2.27}, "bader_charge_e": -0.38, "bader_charges_e": {"Si1": 1.83, "H2": -0.65, "H3": -0.65, "H4": -0.22, "Cl5": -0.68}, "work_function_eV": {"the_layer_alone": 3.91, "with_it": 4.14}, "wavenumbers_cm-1": "369i 72 86 111 174 290 313 443 475 634 740 934 1558 2058 2060", "moment_of_the_cell_μB": {"the_layer_alone": 0.19, "with_it": 0}, "to_the_nearest_spectators_Å": ["Si1–H(l) 3.71"], "structure_Å": "Si1 0.00 0.00 2.09; H2 -0.75 0.96 2.98; H3 0.97 -0.67 3.03; H4 2.11 0.82 0.69; Cl5 -1.58 -1.63 2.17; Co(s) 0.68 0.62 0.05; Co(s) -2.39 -2.34 0.01; H(l) 1.30 3.41 2.75"}}, "notes": ["Some of the clean face's values are from a cell of another width."], "doubts": ["Some of these results are doubtful; see the notes after them."], "notes_on_the_results": {"doubts": ["On PET-MAD 7 of 56 starts of SiH3Cl* broke up, so it may split where it reaches the slab, as most of those starts put it in a ready hole in the layer. Its state is only the lowest that stayed whole.", "The layer alone has a moment, but r²SCAN+rVV10 would make the whole slab a magnet. So that method ran without spin, and its energy includes rev-vdW-DF2's change with spin, of -0.00 eV."]}, "run_times": ["a search for a fragment's layers with the learned potential PET-MAD (284 atoms): 8,229 s on 16 vCPUs (AMD EPYC).", "anneals by molecular dynamics, and relaxations with a learned potential, and not DFT (154 atoms): 117 s on one shared H100.", "relaxations with a learned potential, and not DFT (154 atoms): 3 s on one shared H100.", "rev-vdW-DF2 relaxation of a slab in our DFT code, 5 runs (154 atoms): 309 to 691 s each on 16 vCPUs (AMD EPYC).", "rev-vdW-DF2 single point on a slab in our DFT code, with a search for lower electronic states, 4 runs (154 to 159 atoms): 78 to 3,338 s each on 16 vCPUs (AMD EPYC, Intel Xeon).", "a search for a fragment's poses with the learned potential PET-MAD (133 atoms): 544 s on 16 vCPUs (AMD EPYC).", "a search for a step's saddles with the learned potential PET-MAD, 2 runs (133 to 159 atoms): 1,229 to 2,808 s each on 16 vCPUs (AMD EPYC).", "a search for a fragment's poses among spectators with the learned potential PET-MAD (159 atoms): 1,046 s on 16 vCPUs (AMD EPYC).", "rev-vdW-DF2 search for a saddle and its ends in our DFT code, with the learned potential PET-MAD choosing the steps (159 atoms): 1,816 s on 16 vCPUs (Intel Xeon).", "r²SCAN+rVV10 single point on a slab in our DFT code, with a search for lower electronic states, 2 runs (154 to 159 atoms): 290 to 317 s each on 16 vCPUs (AMD EPYC, Intel Xeon).", "optB88-vdW single point on a slab in our DFT code, with a search for lower electronic states, 2 runs (154 to 159 atoms): 163 to 1,054 s each on 16 vCPUs (AMD EPYC, Intel Xeon).", "RPBE single point on a slab in our DFT code, with a search for lower electronic states, 2 runs (154 to 159 atoms): 79 to 1,480 s each on 16 vCPUs (Intel Xeon).", "rev-vdW-DF2 force constants of an adsorbate by finite differences in our DFT code (159 atoms): 721 s on 16 vCPUs (AMD EPYC)."]}